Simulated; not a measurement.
{"material": "amorphous In₅₃Sn₃₃Ga₁₄ oxide", "family": "amorphous oxide semiconductors", "design": {"base": "In", "second": "Sn", "second_percent": 33, "third": "Ga", "third_percent": 14, "fourth": null, "fourth_percent": 0}, "nominal_atomic_percent": {"Ga": 5.25, "In": 19.89, "O": 62.48, "Sn": 12.38}, "method": "One cell of this glass, which learned potentials quenched from the melt and DFT then relaxed. One cell's values scatter about the glass's. Springs kept the hot anions from pairing. So fast a quench leaves more disorder than a real glass has, and the composition may really crystallise or unmix. VASP then calculated the cells in r²SCAN+rVV10 at one k-point, without spin. A cell counts as relaxed if no force is over 0.15 eV/Å. A learned potential proposes how the ions follow a strain or a field, and directions in which it slides are pinned. That can leave one cell's modulus a fifth too high. The moduli are Voigt's averages, an upper bound. Neighbours are counted within 1.32 times the cation's usual distance to its three nearest anions, and their means are over the cations. The mean bond length averages each kind of bond's median. The formation energy is from the elements' crystals and molecules, whose runs had their own cutoff and k-meshes, with no correction. The electrons' responses are plain r²SCAN's. ε∞ is from our DFT code, by perturbation theory on a 3×3×3 mesh, with the cells as VASP had relaxed them. The ions' part of κ is VASP's, with Born charges from a finite field at one k-point. The spectrum is VASP's, of independent electrons on a 3×3×3 mesh, with the empty bands raised by HSE06's shift. Tauc's line is fitted where α is 30,000 to 200,000 per cm, and no gap is given where it ends well below the cells' lowest transitions. The index is at 633 nm, from our DFT code's ε∞, with that spectrum's dispersion.", "check_against_measurements": {"summary": "Against measurements on dense films and bulk glasses of oxides and oxynitrides, this method's mean error, and its root-mean-square error in a change, were: density 1% low and 5% (45 cases); Young's modulus 18% low and 21% (29 cases); index 1% high and 3% (34 cases); dielectric constant κ 3% low and 37% (76 cases); Tauc gap 13% low and 23% (31 cases, and 1 with no value). Over amorphous materials of all sorts, they were 1% high and 2% for 50 bond lengths, and 1% high and 13% for 53 coordination numbers. No formation energy or thermal conductivity was compared. Those cases had ε∞ from VASP's finite field at one k-point, so the index and κ with our DFT code's ε∞ haven't been compared with measurements.", "properties": {"density": {"bar": "met", "least_change_taken_as_resolved": "12%"}, "Young's modulus": {"bar": "missed, with an error in a change of 21% (23% among films), against a bar of 11% and 64% for predicting no change", "least_change_taken_as_resolved": "26%"}, "refractive index": {"bar": "missed, with an error in a change of 4.1% among films, against a bar of 3.5% and 19% for predicting no change", "least_change_taken_as_resolved": "7%"}, "dielectric constant κ": {"bar": "missed, with an error in a change of 37% (45% among films), against a bar of 15% and 90% for predicting no change", "least_change_taken_as_resolved": "57%"}, "mean bond length": {"bar": "missed, with an error in a change of 2.7% among films, against a bar of 2% and 22% for predicting no change", "least_change_taken_as_resolved": "4%"}, "mean coordination number": {"bar": "missed, with an error in a change of 13% (15% among films), against a bar of 10% and 69% for predicting no change", "least_change_taken_as_resolved": "17%"}}}, "atoms_in_the_cell": {"Ga": 6, "In": 20, "O": 63, "Sn": 12}, "density_g_per_cm3": 6.641, "youngs_modulus_gpa": 117.114, "mean_coordination": 5.579, "mean_bond_length_angstrom": 2.088, "formation_energy_ev_per_atom": -1.817, "static_dielectric_constant": 15.13, "refractive_index": 2.144, "bulk_modulus_gpa": 125.38, "shear_modulus_gpa": 43.559, "electronic_dielectric_constant": 4.355, "hse06_gap_between_levels_at_gamma_ev": 2.391, "failures": [], "structure_from_the_learned_potential": {"cubic_cell_side_angstrom": 10.888, "positions_angstrom": {"Ga": [[8.491, 8.377, 3.51], [6.109, 1.155, 5.062], [8.752, 2.161, 4.229], [2.95, 4.06, 8.889], [4.19, 0.451, 2.541], [8.408, 1.886, 10.609]], "In": [[1.072, 4.323, 6.345], [1.652, 6.204, 3.572], [8.593, 2.731, 7.398], [4.802, 2.208, 7.611], [1.436, 1.947, 3.762], [5.033, 2.366, 10.865], [4.318, 7.762, 3.13], [9.103, 10.296, 6.037], [4.31, 6.078, 0.211], [1.134, 9.522, 4.968], [10.21, 9.608, 9.496], [6.954, 4.59, 1.6], [4.415, 10.255, 10.67], [3.618, 6.4, 6.253], [4.263, 9.555, 6.647], [3.978, 3.975, 3.076], [6.854, 7.758, 6.042], [1.325, 1.447, 10.558], [9.999, 6.98, 1.013], [6.167, 4.309, 5.439]], "O": [[8.009, 6.405, 1.374], [3.036, 4.559, 7.109], [3.716, 9.641, 1.909], [10.422, 3.015, 3.993], [7.297, 9.063, 2.192], [0.472, 1.87, 1.712], [8.335, 6.855, 7.375], [3.445, 1.965, 3.138], [7.677, 9.309, 4.923], [8.169, 3.758, 5.24], [5.006, 2.611, 5.507], [0.362, 8.364, 8.151], [7.032, 1.901, 3.491], [0.018, 0.317, 5.913], [0.592, 0.322, 8.921], [9.063, 0.323, 3.54], [0.796, 7.636, 10.855], [3.15, 7.936, 7.561], [1.463, 6.436, 5.716], [6.663, 3.656, 7.483], [1.086, 10.821, 3.328], [5.97, 8.857, 7.629], [8.102, 1.301, 5.873], [5.602, 0.671, 1.269], [8.655, 9.797, 8.015], [1.603, 3.511, 10.011], [10.124, 5.271, 5.895], [4.68, 3.598, 9.247], [3.035, 5.871, 9.564], [2.854, 6.813, 1.685], [4.768, 8.096, 5.138], [10.104, 2.503, 10.478], [7.057, 2.976, 0.276], [5.258, 0.744, 9.269], [10.56, 5.042, 0.37], [3.028, 8.752, 10.317], [5.435, 7.316, 1.411], [8.76, 3.969, 2.485], [6.323, 6.31, 9.973], [5.684, 0.387, 6.749], [3.269, 1.097, 0.354], [10.009, 8.715, 2.473], [4.744, 4.22, 1.107], [5.474, 10.77, 3.822], [10.573, 5.873, 2.903], [5.803, 5.997, 6.683], [8.651, 0.454, 0.942], [8.972, 8.287, 10.551], [2.803, 1.939, 8.234], [8.74, 4.405, 8.843], [6.344, 9.476, 10.289], [3.667, 5.789, 4.173], [2.535, 10.537, 6.19], [0.521, 5.75, 8.306], [10.76, 2.943, 7.639], [7.987, 6.753, 4.298], [1.795, 2.5, 5.686], [7.946, 1.316, 8.907], [0.666, 10.207, 0.557], [1.965, 8.307, 3.436], [5.957, 4.651, 3.435], [10.261, 8.458, 5.499], [1.744, 4.125, 2.855]], "Sn": [[9.148, 5.137, 4.165], [10.377, 10.788, 2.08], [1.327, 1.147, 7.17], [10.385, 6.992, 6.896], [7.099, 5.48, 8.344], [7.098, 7.912, 0.384], [10.655, 4.161, 9.431], [10.76, 3.805, 1.932], [1.92, 7.452, 9.089], [7.176, 0.165, 2.437], [6.814, 10.492, 8.516], [2.0, 8.673, 1.263]]}}, "structure_relaxed_by_dft": {"cubic_cell_side_angstrom": 10.877, "positions_angstrom": {"Ga": [[8.511, 8.361, 3.532], [6.094, 1.145, 5.046], [8.749, 2.144, 4.229], [2.946, 4.057, 8.878], [4.173, 0.459, 2.513], [8.401, 1.883, 10.609]], "In": [[1.063, 4.315, 6.332], [1.646, 6.204, 3.559], [8.586, 2.729, 7.388], [4.798, 2.211, 7.598], [1.442, 1.951, 3.767], [5.028, 2.368, 10.851], [4.32, 7.781, 3.133], [9.086, 10.286, 6.029], [4.294, 6.082, 0.202], [1.138, 9.5, 4.975], [10.194, 9.602, 9.488], [6.946, 4.581, 1.597], [4.419, 10.235, 10.653], [3.609, 6.398, 6.239], [4.262, 9.556, 6.65], [3.969, 3.985, 3.061], [6.836, 7.747, 6.036], [1.337, 1.448, 10.558], [9.995, 6.982, 1.016], [6.155, 4.316, 5.432]], "O": [[8.008, 6.384, 1.363], [3.028, 4.557, 7.09], [3.718, 9.624, 1.889], [10.42, 3.014, 4.01], [7.313, 9.035, 2.192], [0.472, 1.857, 1.723], [8.32, 6.836, 7.367], [3.451, 1.975, 3.15], [7.65, 9.304, 4.921], [8.152, 3.746, 5.232], [5.001, 2.611, 5.497], [0.352, 8.37, 8.117], [7.03, 1.887, 3.473], [0.016, 0.312, 5.919], [0.589, 0.328, 8.922], [9.065, 0.301, 3.55], [0.788, 7.643, 10.819], [3.136, 7.94, 7.542], [1.452, 6.443, 5.702], [6.654, 3.644, 7.474], [1.103, 10.81, 3.343], [5.962, 8.84, 7.637], [8.084, 1.294, 5.873], [5.61, 0.669, 1.257], [8.646, 9.776, 8.006], [1.6, 3.514, 10.02], [10.105, 5.26, 5.884], [4.69, 3.611, 9.235], [3.021, 5.871, 9.544], [2.835, 6.802, 1.67], [4.763, 8.096, 5.144], [10.098, 2.529, 10.505], [7.044, 2.976, 0.273], [5.248, 0.742, 9.251], [10.573, 5.06, 0.368], [3.033, 8.732, 10.296], [5.425, 7.31, 1.415], [8.763, 3.938, 2.465], [6.303, 6.311, 9.963], [5.681, 0.383, 6.742], [3.275, 1.096, 0.378], [10.028, 8.707, 2.475], [4.729, 4.222, 1.098], [5.452, 10.741, 3.806], [10.554, 5.874, 2.902], [5.782, 5.993, 6.695], [8.656, 0.445, 0.95], [8.963, 8.28, 10.539], [2.801, 1.951, 8.237], [8.723, 4.403, 8.849], [6.355, 9.473, 10.292], [3.667, 5.792, 4.161], [2.526, 10.528, 6.207], [0.512, 5.754, 8.295], [10.751, 2.942, 7.64], [7.982, 6.735, 4.305], [1.8, 2.493, 5.692], [7.955, 1.304, 8.901], [0.683, 10.203, 0.562], [1.992, 8.304, 3.442], [5.955, 4.641, 3.426], [10.226, 8.442, 5.462], [1.738, 4.124, 2.841]], "Sn": [[9.137, 5.114, 4.153], [10.385, 10.781, 2.089], [1.324, 1.147, 7.172], [10.363, 6.986, 6.878], [7.079, 5.468, 8.342], [7.091, 7.899, 0.389], [10.642, 4.172, 9.425], [10.752, 3.796, 1.91], [1.91, 7.45, 9.063], [7.169, 0.142, 2.432], [6.812, 10.476, 8.51], [1.998, 8.664, 1.25]]}}, "run_times": ["r²SCAN response to a field in our DFT code, 4 runs (96 to 104 atoms): 28 to 31 s each on one H100."]}